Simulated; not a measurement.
{"formula": "HfReSi2", "space_group": "Pbam", "property": "orbital make-up of the electronic states", "method": {"name": "r²SCAN, with Löwdin's projections of the states", "program": "our DFT code", "known_error": "In our tests on 61 crystals, our DFT code and VASP agreed within 0.05 eV on a centre and 1 point on a share nine times in ten, but another choice of orbitals often changes a share by 10 to 60% of itself, and typically moves a centre by 0.1 eV, or by 0.3 for an early metal's d and 0.7 for a metal's p."}, "notes": ["Our DFT code projects the states on free atoms' orbitals, made orthogonal by Löwdin's method, and our own script averages over energy, so counts and shares are approximate.", "A shell's centre is the mean energy of the middle 80% of its filled states, over all its element's atoms, and its marks are the means around their 10% and 90% points. Its count includes its share of the bonds, so a formally empty shell has one too.", "Energies are from the Fermi level, and states are counted down to −12 eV, or −17 for Hf 5d and Si 3p. A shell may have gaps between its marks, so its centre is a mean and needn't be a level. Weight in a distant band can pull a mark far out, and the centre too.", "Densities of states are of both spins, and are converged to about 5%, except beside narrow peaks and in dips. Those at the Fermi level are averaged over about 0.1 eV, so beside a steep edge they take in its tail.", "The rest of the states lies in shells that aren't named, such as most elements' outer s, or in no orbital, as between the atoms. Most metals' empty p shells aren't projected on, so their neighbours' counts and shares take in part of that weight.", "These states are calculated without spin–orbit coupling, which would split Hf 5d and Re 5d."], "structure": {"cell": {"a": 9.14, "b": 10.021, "c": 8.066}, "sites": [["Hf", "4g", 0.1704, 0.1792, 0], ["Hf", "8i", 0.1751, 0.4513, 0.2471], ["Re", "4e", 0, 0, 0.2443], ["Re", "8i", 0.0853, 0.7382, 0.2494], ["Si", "4g", 0.0342, 0.6145, 0], ["Si", "4g", 0.1309, 0.8978, 0], ["Si", "4h", 0.0351, 0.6148, 0.5], ["Si", "4h", 0.1229, 0.9048, 0.5], ["Si", "8i", 0.166, 0.1807, 0.3542]], "relaxed_in": "r²SCAN", "starting_structure": "a calculated one from the Materials Project"}, "values": {"filled_shells": {"Hf 5d": {"electrons_per_atom": 3.2, "centre_eV": -3.25, "lower_mark_eV": -7.9, "upper_mark_eV": -0.7}, "Re 5d": {"electrons_per_atom": 6.2, "centre_eV": -3.28, "lower_mark_eV": -6.6, "upper_mark_eV": -0.8}, "Si 3p": {"electrons_per_atom": 2.8, "centre_eV": -4.31, "lower_mark_eV": -8.4, "upper_mark_eV": -1.6}}, "states_at_the_fermi_level_per_eV_per_atom": 0.48, "mean_states_per_eV_per_atom_in_ranges_from_the_fermi_level": {"−1.5 to 0 eV": 0.4, "−0.3 to 0 eV": 0.47, "0 to 0.3 eV": 0.48, "0 to 1.5 eV": 0.47}, "shares_at_the_fermi_level_percent": {"Re 5d": 47, "Hf 5d": 29, "Si 3p": 15, "the rest": 9}, "states_at_the_fermi_level_per_eV_per_atom_of_its_element": {"Hf 5d": 0.56, "Re 5d": 0.9, "Si 3p": 0.14}}, "ground_state": {"method": "r²SCAN", "program": "our DFT code", "energy_above_hull_meV_per_atom": 57, "magnetic_order": "none"}, "notes_on_the_results": {"notes": ["Within 1.5 eV of the Fermi level the density of states, per eV and atom and averaged over about 0.1 eV, is highest (0.58) at +1.25 eV. Within 1.5 eV of the Fermi level it is lowest (0.32) at the upper end of that range."]}, "run_times": {"this_property": ["Our DFT code, r²SCAN single point with density of states (48 atoms, 80 k-points, 448-point k-mesh for the density of states): 4.0 min on 16 vCPUs (AMD EPYC)."]}}